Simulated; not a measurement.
{"formula": "K2Ni(CO3)2·4H2O", "space_group": "P2_1/c", "property": "lattice thermal conductivity", "of": {"temperature_K": 600}, "method": {"name": "the phonons' Boltzmann equation with three-phonon, four-phonon and isotope scattering but none by spins, and wave-like tunnelling between branches, on forces from r²SCAN+U+rVV10", "program": "The DFT code, phono3py 4.13 and FourPhonon 1.3, with our own scripts for the force constants", "known_error": "In our tests near 300 K, some in PBEsol, crystals that were too anharmonic for this method or had imaginary modes came out at 0.3 to 4 times the measured value."}, "notes": ["The forces are those of the ferromagnetic state that was calculated, at 0 K. Heat that the spins carry is left out, and so is their scattering of phonons. That scattering would lower the lattice's part, above all where the spins are disordered. In our test at 300 K, MnF₂, MnO and MnTe, and NiO and Fe₂O₃ with a U, came out at 0.7 to 1.4 times their measured conductivities, but Cr₂O₃ at 3.4 times.", "An element's sites are numbered in the order in which the structure lists them.", "Wavevectors q are in the reciprocal axes of the conventional cell.", "The remaining notes are on the crystal's structure and ground state.", "In our tests on oxides of divalent Mn or Ni, the gap in r²SCAN with a U was mostly too narrow, by up to 1.8 eV.", "r²SCAN+U+rVV10 can choose the wrong magnetic order, or give one to a crystal that really has none."], "caution": "Some of these results are doubtful; see the notes after them.", "structure": {"cell": {"a": 6.586, "b": 6.122, "c": 12.02, "beta": 112.05}, "sites": [["K", "4e", 0.2329, 0.1367, 0.3156], ["Ni", "2a", 0, 0, 0], ["H", "4e", 0.1917, 0.654, 0.3602], ["H", "4e", 0.2032, 0.696, 0.9736], ["H", "4e", 0.3074, 0.1873, 0.5703], ["H", "4e", 0.429, 0.0905, 0.108], ["C", "4e", 0.2563, 0.6442, 0.1723], ["O", "4e", 0.101, 0.7224, 0.4012], ["O", "4e", 0.1212, 0.6948, 0.6493], ["O", "4e", 0.301, 0.1568, 0.0454], ["O", "4e", 0.3179, 0.5499, 0.2751], ["O", "4e", 0.3298, 0.5757, 0.0927]], "relaxed_in": "r²SCAN+U+rVV10 (U = 2.4 eV on Ni)", "starting_structure": "a measured one from the Crystallography Open Database"}, "values": {"conductivity_W_per_m_K": null}, "ground_state": {"method": "r²SCAN+U+rVV10", "program": "dft", "energy_above_hull_meV_per_atom": 0, "magnetic_order": "ferromagnetic", "kind_of_order_is_decided_in_this_method": false}, "notes_on_the_results": {"notes": ["The conductivity isn't settled, since the calculation gives its phonons a mean width of 18.3% of their frequencies, counting none as over 100%, which is too wide for the method, whose limit is 8%. That width may be the method's error, since the crystal has stiff bonds, with phonons up to 3442 cm⁻¹, and where such bonds swing, as in a molecular ion, this method can overstate four-phonon scattering. Without four-phonon scattering, whose calculated rates are unsure once they are so high, the mean width would be 5.8%. The fitted force constants give no imaginary phonon.", "The solution itself came to 1.41 W/(m K), as a mean over directions. That and the figures below may be far off, and count as no values. In our tests, crystals that were too anharmonic mostly came out at 0.4 to 0.9 times their measured conductivities, but CuI at 4 times. The force constants were fitted to the forces in 70 randomly displaced supercells, with Born charges found by perturbation theory with PBEsol+U, on the crystal as relaxed in that, with a U of 6.2 eV on Ni.", "By direction, the solution came to 1.13 W/(m K) along a, 1.52 along b and 1.50 along c, and its principal values are 1.13, 1.52 and 1.59. The lowest lies 4° from a.", "The heat capacity is 3.03 MJ/(m³ K). In displacements as large as classical thermal motion's, the cubic forces are 24% of the harmonic ones. The strongest bonds set that figure, which says little of a loosely held atom. Over all the modes, most of which carry little heat, the phonons' widths are on average 18.3% of their frequencies, and would be 5.8% without four-phonon scattering. Four-phonon collisions make 48% of the scattering of those that carry the heat.", "Half of the heat is carried by phonons below 46 cm⁻¹, and nine tenths below 170, in a spectrum that reaches 3442 and whose widest gap runs from 1679 to 2829. Half is carried by free paths of over 2.1 nm, in modes that hold 0.68% of the heat capacity. Half is carried by phonons that are faster than 2.0 km/s, and half by those that live longer than 1.1 ps. These medians follow whichever modes still carry the heat, so more scattering can raise them.", "By frequency, in steps of 50 cm⁻¹ from zero, the shares of the heat are 56, 22, 9, 6, 1 and 2%, with 4% above 300. By branch, counted from the lowest at each wavevector, the first 6 carry 21, 25, 16, 6, 4 and 2%, and the other 132 together 26%.", "These are the 8 modes with the largest shares of the heat on this mesh of 105 wavevectors, each with its number of equivalent wavevectors, its frequency, speed and lifetime, and their joint share: branch 2 at q = (1/5, 0, −1/3), ×2, 25 cm⁻¹, 3.0 km/s, 3.8 ps, 5.2%; branch 3 at q = (0, 1/7, 0), ×2, 37 cm⁻¹, 4.5 km/s, 2.6 ps, 5.0%; branch 2 at q = (0, 0, 1/3), ×2, 25 cm⁻¹, 2.9 km/s, 3.4 ps, 4.0%; branch 2 at q = (1/5, 0, 0), ×2, 22 cm⁻¹, 1.9 km/s, 6.7 ps, 3.4%; branch 3 at q = (1/5, 0, 0), ×2, 49 cm⁻¹, 4.1 km/s, 1.5 ps, 3.4%; branch 1 at q = (0, 0, 1/3), ×2, 25 cm⁻¹, 2.4 km/s, 3.6 ps, 3.0%; branch 1 at q = (0, 1/7, 0), ×2, 15 cm⁻¹, 2.0 km/s, 7.4 ps, 2.9%; branch 4 at q = (1/5, 1/7, 0), ×4, 60 cm⁻¹, 3.0 km/s, 1.3 ps, 2.5%. The modes nearest Γ also stand for the longer waves that the mesh misses, so their shares, and those of the lowest frequencies, depend on the mesh. The four-phonon rates are sampled at random, so the lifetime and share of a mode that is scattered mostly that way can be far off.", "It would be 21% higher without four-phonon scattering, the same with one isotope of each element, and the same by relaxation times, which treat every collision as resisting the flow. Tunnelling between modes gives 82% of it, or 1.2 W/(m K), which is left out of the shares of the heat above. Our own correction for the longest sound waves, which phono3py's mesh samples poorly, gives 3% of the conductivity. In grains of 100 nm, whose walls scatter every phonon, it is 1.40 W/(m K), or 99% as much. That includes 1.2 W/(m K) of tunnelling, which was calculated again with the walls' scattering added to the modes' widths. Of the heat in those grains, tunnelling aside, half is carried below 48 cm⁻¹ and nine tenths below 175, and the lowest three branches carry 60%. With tunnelling, the conductivity within such a grain is 1.12 W/(m K) along a, 1.50 along b and 1.49 along c. Tunnelling isn't calculated again for the mean values without four-phonon scattering and with one isotope of each element, but is held at 1.2 W/(m K).", "By the fitted force constants, the lowest optical mode at Γ is 60 cm⁻¹, with 39% of its kinetic energy on O (13% on O3), 33% on K and 25% on Ni; and the lowest mode of the waves that double the cell, at q = (1/2, 0, 0), is 22 cm⁻¹, moving the atoms mostly along c, with 48% of its kinetic energy on O (11% on O4 and 10% on O1), 26% on K and 18% on Ni. Under 40 cm⁻¹ the fit can be off by tens of cm⁻¹, and can hide a weak instability. A mode can be low because its atoms are heavy, so these shares needn't show which atom is held most loosely.", "At 600 K its phonons are strongly damped. Heat then also shifts their frequencies, which is left out, and can change the value by a third or more. The widths and the four-phonon share may be too high, and the conductivity too low, since the crystal has stiff bonds, with phonons up to 3442 cm⁻¹, and where such bonds swing, as in a molecular ion, this method can overstate four-phonon scattering. Hydrogen's zero-point motion is large, and its effect on the force constants is left out. In our test, r²SCAN gave LiH 1.5 times its measured conductivity, and NaH 3 times a pressed pellet's.", "In its harmonic spectrum, by frozen waves, a mode at Γ or on the zone's boundary is too soft, beside the calculation's noise, to be sure of its frequency or that it's real.", "The remaining notes are on the crystal's structure and ground state.", "The magnetic order is undecided, since the lowest states are too close to rank with confidence."]}, "run_times": {"this_property": ["Drawing of randomly displaced supercells: 6 s on 4 vCPUs (AMD EPYC).", "r²SCAN+U+rVV10 single point, 74 runs (spin-polarised): from 10 s (138 atoms, 2 k-points) to 2.6 min (230 atoms, 6 k-points) on 16 vCPUs, summing to 63 min.", "PBEsol+U single point, 2 runs (46 atoms, spin-polarised): 13 s (24 k-points) and 23 s (90 k-points) on 16 vCPUs (Intel Xeon).", "PBEsol+U relaxation (46 atoms, 24 k-points, spin-polarised, 8 steps): 31 s on 16 vCPUs (Intel Xeon).", "PBEsol+U single point with band energies, 2 runs (46 atoms, 90 k-points, spin-polarised): 55 s (bands at 20 k-points) and 83 s (bands at 76 k-points) on 16 vCPUs (Intel Xeon).", "PBEsol+U DFPT permittivity and Born charges with their ground state (46 atoms, 24 k-points, further k-points of its own for the field's response, spin-polarised): 2.1 min on 16 vCPUs (Intel Xeon).", "phono3py and FourPhonon, phonon Boltzmann transport with three-phonon scattering and randomly sampled four-phonon processes, after a fit of force constants to given forces (46 atoms, 105 three-phonon q-points): 19 min on 16 vCPUs (AMD EPYC).", "Together these used 24 vCPU-hours."]}}